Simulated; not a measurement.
{"formula": "C2H2N10Rb2", "space_group": "P2_1/c", "property": "band gap under pressure", "method": {"name": "r²SCAN+rVV10, from cells of slightly less and more volume with the shape and atoms relaxed, at 0 K", "program": "dft", "known_error": "In our tests of r²SCAN on nine mostly stiff crystals without moments, the gap's dE/d ln V was on average 1.0 eV from the measured one and its dE/dP 7 meV per GPa, though a soft crystal's error per GPa can be many times that."}, "notes": ["The remaining notes are on the crystal's structure and ground state.", "The gap in r²SCAN+rVV10 is typically 20 to 30% too narrow, by our tests."], "caution": "Some of these results are doubtful; see the notes after them.", "values": {"gap_slope_with_pressure_meV_per_GPa": -47.2, "gap_slope_with_log_volume_eV": 1.03, "least_direct_gap_slope_with_log_volume_eV": 0.79, "hydrostatic_bulk_modulus_GPa": 21.8}, "structure": {"cell": {"a": 6.319, "b": 20.601, "c": 7.341, "beta": 122.3}, "sites": [["Rb", "4e", 0.0879, 0.0737, 0.3314], ["Rb", "4e", 0.1943, 0.6318, 0.7864], ["C", "4e", 0.4017, 0.2189, 0.1784], ["C", "4e", 0.4719, 0.0729, 0.1253], ["N", "4e", 0.0529, 0.2452, 0.1337], ["N", "4e", 0.1748, 0.2015, 0.6492], ["N", "4e", 0.1924, 0.1933, 0.1521], ["N", "4e", 0.2678, 0.0393, 0.9847], ["N", "4e", 0.2826, 0.5149, 0.593], ["N", "4e", 0.3923, 0.5429, 0.1843], ["N", "4e", 0.3946, 0.6822, 0.287], ["N", "4e", 0.3977, 0.2164, 0.6765], ["N", "4e", 0.4572, 0.6292, 0.4313], ["N", "4e", 0.481, 0.5127, 0.7877], ["H", "4e", 0.2627, 0.7099, 0.2892], ["H", "4e", 0.4125, 0.1421, 0.9139]], "relaxed_in": "r²SCAN+rVV10", "starting_structure": "a measured one from the Crystallography Open Database"}, "ground_state": {"method": "r²SCAN+rVV10", "program": "dft", "energy_above_hull_meV_per_atom": 183, "band_gap_eV": 4.53, "magnetic_order": "none"}, "notes_on_the_results": {"notes": ["With 2% less and more volume (steps of 0.02 in ln V), and the shape and atoms relaxed, the pressure changes by +0.46 and −0.41 GPa, which is a bulk modulus of 21.8 GPa. Each 1% of volume changes a by 0.42%, b by 0.02% and c by 0.73%, and the angles too.", "The r²SCAN+rVV10 gap changes by −20 meV when squeezed and by +21 meV when stretched, so dE/d ln V is 1.03 eV and dE/dP is −47.2 meV per GPa.", "The least direct gap changes by −15 meV when squeezed and by +16 meV when stretched, so its dE/d ln V is 0.79 eV and its dE/dP is −36.1 meV per GPa.", "A slope of under 1 eV in the volume is within the method's error, so even its sign is unsure."]}, "run_times": {"this_property": ["r²SCAN+rVV10 relaxation in a fixed cell, 9 runs (64 atoms, 60 k-points): from 47 s (6 steps) to 4.0 min (10 steps) on 16 vCPUs, summing to 14 min.", "r²SCAN+rVV10 single point with band energies, 3 runs (64 atoms, bands at 41 k-points): from 19 s (12 k-points) to 25 s (16 k-points) on 16 vCPUs (AMD EPYC), summing to 68 s.", "Together these used 4.1 vCPU-hours."]}}